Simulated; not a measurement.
{"material": "amorphous Al₅₉La₄₁ oxide", "nominal_atomic_percent": {"Al": 23.6, "La": 16.4, "O": 60.0}, "how_its_cells_were_made": "The learned potential PET-MAD-S 1.6 cooled 6 melts of about 100 atoms (starting temperature 3500 to 3800 K) at 76 to 83 K/ps, with its pressure corrected to DFT's, to 45% of their starting temperature, and then to 300 K in a few ps. VASP, in r²SCAN+rVV10 without spin, then relaxed each glass's atoms and volume at 0 K. Springs kept the hot anions from pairing. So fast a quench leaves more disorder than a real glass has, and the composition may really crystallise or unmix.", "cell": "Number 3 of 6. One cell's values scatter about the glass's.", "atoms_in_the_cell": {"Al": 24, "La": 16, "O": 60}, "structure": {"method": "A learned potential's quench, last relaxed in r²SCAN+rVV10 by our DFT code.", "cubic_cell_side_angstrom": 11.152, "positions_angstrom": {"Al": [[9.36, 10.05, 10.47], [5.26, 10.12, 2.99], [4.3, 0.39, 8.29], [2.81, 10.95, 1.27], [4.77, 3.47, 5.58], [9.15, 3.12, 7.84], [8.91, 6.55, 3.21], [1.81, 2.75, 4.94], [0.09, 6.4, 1.06], [7.83, 3.5, 4.23], [7.36, 7.56, 9.79], [4.37, 5.45, 1.23], [7.55, 8.92, 1.45], [6.45, 2.28, 9.73], [8.51, 8.87, 7.68], [0.93, 11.12, 4.01], [10.2, 2.01, 10.47], [3.93, 0.52, 5.02], [9.94, 1.53, 5.05], [3.91, 3.48, 8.77], [2.31, 5.79, 10.29], [1.15, 10.91, 9.88], [0.86, 8.41, 10.91], [2.8, 5.0, 3.34]], "La": [[2.77, 5.81, 6.62], [10.27, 6.03, 8.86], [5.23, 2.39, 1.83], [6.72, 5.33, 7.84], [8.07, 4.43, 0.86], [5.12, 8.73, 6.77], [1.0, 2.13, 7.87], [1.07, 9.11, 6.88], [7.16, 0.88, 6.76], [10.74, 5.24, 5.23], [4.31, 8.51, 10.51], [9.21, 9.49, 4.61], [8.68, 0.89, 1.91], [5.8, 6.52, 3.88], [1.45, 2.73, 1.27], [2.42, 8.31, 3.57]], "O": [[0.42, 9.45, 4.52], [10.35, 0.42, 3.58], [1.76, 6.11, 4.3], [2.14, 10.0, 11.03], [5.63, 6.5, 6.15], [8.33, 0.64, 4.92], [9.19, 0.63, 10.39], [7.91, 5.85, 10.14], [10.57, 7.24, 10.81], [0.53, 6.56, 7.1], [3.3, 1.85, 8.49], [5.96, 4.94, 1.67], [1.57, 0.33, 2.38], [2.56, 10.67, 4.78], [10.26, 3.26, 9.21], [9.95, 9.36, 6.87], [7.78, 7.79, 2.79], [1.38, 11.04, 8.17], [10.04, 2.71, 0.9], [9.52, 3.17, 4.56], [8.27, 9.18, 9.42], [11.04, 9.69, 10.06], [1.91, 7.46, 9.78], [1.13, 7.8, 1.46], [5.8, 7.49, 8.87], [7.9, 5.23, 3.81], [7.04, 2.27, 0.23], [2.96, 8.01, 6.06], [3.43, 1.35, 0.77], [4.79, 0.21, 6.53], [4.95, 0.59, 3.6], [9.78, 7.19, 4.55], [5.27, 3.59, 9.82], [6.63, 8.17, 0.19], [3.49, 2.23, 5.22], [9.05, 9.69, 1.0], [3.97, 9.73, 1.8], [2.51, 4.56, 9.01], [5.85, 0.83, 8.97], [6.49, 3.16, 5.4], [7.43, 2.7, 2.74], [8.34, 7.17, 8.0], [9.75, 1.78, 6.9], [5.1, 8.82, 4.16], [3.91, 6.15, 10.9], [6.8, 10.32, 2.2], [0.73, 1.4, 10.36], [4.54, 4.05, 7.21], [1.12, 5.14, 0.3], [1.56, 3.61, 3.48], [9.14, 4.7, 7.13], [7.54, 2.83, 8.43], [0.71, 1.41, 5.24], [7.33, 9.63, 6.63], [4.1, 4.69, 4.54], [3.4, 4.07, 1.79], [3.76, 6.45, 2.57], [9.94, 5.78, 2.04], [3.99, 9.86, 8.66], [1.4, 3.83, 6.26]]}}, "density": {"method": "The volume that VASP's r²SCAN+rVV10 gave after the learned potential's quench.", "known_error": "It was 4% from the measured density (root mean square) in 45 oxide glasses and dense films.", "g_per_cm3": 4.59}, "thermal_conductivity": {"method": "Calculated by the harmonic theory of Allen and Feldman, in r²SCAN+rVV10 without spin, by our plane-wave PAW DFT code. That relaxed the cell's atoms again at its volume, to 0.003 eV/Å, and found its force constants by perturbation theory, at 500 eV and Γ. They were interpolated to 4×4×4 wavevectors, with the long-ranged forces of the Born charges. A mode's diffusivity sums its couplings to the others by the heat flux, and we gave that sum's delta function a Gaussian's standard deviation of 1.2 meV, which is four spacings of the lower half of the modes. The modes have Bose–Einstein statistics, and the structure is frozen at every temperature. Anharmonicity, the long free paths of sound waves, any electrons' heat and a film's interfaces are left out.", "known_error": "It usually reads low, and it failed its check on films. For about 55 bulk oxide glasses at room temperature, it gave a median 0.8 of the measured value, and 0.65 to 1.1 for eight in ten. About a quarter of those were measured as diffusivities, which we multiplied by our own heat capacities. For 19 oxide and nitride films the median was 0.8 too, but that range was 0.5 to 1.6, and it predicted the changes between one laboratory's films no better than assuming none. In–Zn and In–Ga–Zn oxides read 0.45 to 0.75, and no oxide of Hf or Zr could be checked. Other temperatures are nearly unchecked, and the cold values can be much lower still, as Si₃N₄'s was at 100 K.", "at_300_k_w_per_m_k": 0.792, "along_x_y_and_z_at_300_k_w_per_m_k": [0.865, 0.788, 0.723], "by_temperature_w_per_m_k": {"100 K": 0.378, "150 K": 0.537, "200 K": 0.652, "250 K": 0.733, "300 K": 0.792, "400 K": 0.866, "500 K": 0.908, "600 K": 0.934}}, "dielectric_response": {"method": "Perturbation theory in r²SCAN+rVV10 by our DFT code, on a shifted 2×2×2 mesh, with the ions' part from the harmonic modes at Γ. One soft mode can dominate that part in a cell.", "known_error": "These weren't themselves checked against measurements. In 356 oxide cells both constants were a median 2% above those of a method in VASP, whose static constant erred by about 25% against measured oxides. That one was 1.6 to 1.8 times too high for five of nine films with much La or Zr, and only 0.4 to 0.6 of the four highest measured constants, those of Nb₂O₅, SrTa₂O₆, LaLuO₃ and a bismuth borate.", "electronic_dielectric_constant": 3.34, "static_dielectric_constant": 13.2, "mean_born_charges_e": {"Al": 2.62, "La": 3.96, "O": -2.11}}, "run_times": ["r²SCAN+rVV10 relaxation, perturbation theory with a field and Allen–Feldman sums in our DFT code (100 atoms): 498 s on 16 vCPUs (AMD EPYC)."]}